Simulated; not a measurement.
{"formula": "TeSeO4", "space_group": "Cc", "property": "point defect", "of": {"defect": "Eu on Te's site"}, "method": {"name": "r²SCAN supercell at one k-point, searched from several starting structures in PBEsol, corrected for its size, and set against HSE06's band edges", "program": "VASP 6.6.1, with our DFT code for the band edges and the permittivity, and pydefect 0.10.1 for the correction", "known_error": "Levels of a 4f shell weren't checked against measurement, but in r²SCAN Eu's lay 1.1 and 2.9 eV nearer the valence band, in two crystals, than an empirical model of spectra puts them; formation energies were 0.5 eV off for Schottky and Frenkel pairs, nearly all in halides, and a like calculation of neutral oxygen vacancies was 0.8 eV off."}, "notes": ["The band edges are HSE06's, by our DFT code, 4.2 eV apart. Aligned by the mean electrostatic potential, HSE06's valence-band top lies 0.49 eV below r²SCAN's, and its conduction-band bottom 0.32 eV above r²SCAN's, whose gap is 3.39 eV with the supercell's settings. These values leave out spin–orbit coupling, which narrows the ground state's gap by 0.13 eV. Unless it is said below, a deep level stays put while those edges move, so its depth changes by that edge's shift.", "Each charge's spin was set by Hund's rule. Only the nearest neighbours are listed, so longer bonds may be left out.", "The remaining notes are on the crystal's structure and ground state.", "The gap in r²SCAN is typically 20 to 30% too narrow, by our tests.", "With spin–orbit coupling a gap in r²SCAN is usually too narrow, so it needn't be nearer the real one than the gap without."], "caution": "Some of these results are doubtful; see the notes after them.", "values": {"stable_charges": null, "transition_levels": null, "formation_energy_with_fermi_level_at_valence_band_top_eV": null, "formation_energy_with_fermi_level_in_mid_gap_eV": null}, "structure": {"cell": {"a": 8.078, "b": 12.558, "c": 4.462, "beta": 123.4}, "sites": [["Te", "4a", 0, 0.1107, 0], ["Se", "4a", 0.0014, 0.3777, 0.2583], ["O", "4a", 0.1881, 0.3902, 0.1809], ["O", "4a", 0.3146, 0.1068, 0.3123], ["O", "4a", 0.498, 0.4528, 0.885], ["O", "4a", 0.4988, 0.2544, 0.8238]], "relaxed_in": "r²SCAN", "starting_structure": "a measured one from the Crystallography Open Database"}, "ground_state": {"method": "r²SCAN", "program": "our DFT code", "energy_above_hull_meV_per_atom": 0, "magnetic_order": "none"}, "notes_on_the_results": {"notes": ["Charges from +3 to −3 were calculated, in a supercell of 60 atoms whose images lie 9.8 Å apart. There, at one mean-value k-point, away from Γ, VASP relaxed 26 defect structures with PBEsol, and then, with r²SCAN, the best at each charge that the defect held. A relaxation stops, often at its first step in the second functional, once it is predicted to gain under 4 meV more in the first or 8 meV in the second, and that gain is counted. One that runs out of steps may have up to 50 meV left. The size correction (after Kumagai and Oba) uses a static permittivity taken as 7 to 165 by axis. In our DFT code's perturbation theory with r²SCAN a polar vibration is too near zero in frequency to fix the permittivity, and that vibration is taken as real and very soft. Of two sites it is on the one that is lowest at a charge of −1, by 0.00 eV in PBEsol. Its other charges were started only there, and on another site its levels may differ.", "The defect's levels aren't settled, since at a charge of +3 and +2 the whole cell rearranged. Started from the same rearrangement, the perfect supercell gains nothing that matters in PBEsol, so the rearrangement is the defect's own, and reaches too far for this cell.", "The study goes on without counting those runs of the defect, so none of the numbers below is settled. That leaves no calculated state at a charge of +3 and +2, though one there may be stable. It may lie far lower, so any formation energy below may be far too high, and any charge beyond those that were calculated is a guess. As the Fermi level rises through the gap, the defect's charge goes from +1 to −1, then −2. (+1/−1) lies 0.86 eV above the valence-band top and 3.33 eV below the conduction-band bottom. It takes more than one electron at once (negative U), and there the charge 0 lies 0.62 eV higher. (−1/−2) lies 2.75 eV above the valence-band top and 1.44 eV below the conduction-band bottom.", "At a charge of −1, with six unpaired electrons and 97% of the atoms' spin on one Eu, it has 6 O at 2.27 to 2.54 Å, where Te had 5 O at 1.90 to 2.23 Å, and lies 0.3 Å off the site. At a charge of −2, with seven unpaired electrons and 96% of the atoms' spin on one Eu, it has 7 O at 2.35 to 2.77 Å, where Te had 5 O at 1.90 to 2.23 Å, and lies 0.5 Å off the site. At a charge of +1, with six unpaired electrons and 97% of the atoms' spin on one Eu, it has 6 O at 2.25 to 2.50 Å, where Te had 5 O at 1.90 to 2.23 Å, and lies 0.5 Å off the site, and one O atom has moved 0.9 Å towards the defect's site.", "Formation energy, not settled: 0.44 eV with the Fermi level in mid-gap (0.82 eV at the valence-band top and −3.10 eV at the conduction-band bottom), under the conditions of growth that favour the defect most, with chemical potentials, counted from the elements at 0 K, of −7.45 eV for Eu and −0.99 eV for Te, in equilibrium with O₂ gas at 1000 K and 1 bar, solid Te₃SeO₈ from the Materials Project and solid Eu₂(SeO₃)₃ (structure by analogy). Where the energy is below zero, the defect would form until it had moved the Fermi level.", "At a charge of −2 the defect can capture a hole from the valence-band top, which frees 2.75 eV. Its luminescence isn't settled, since its levels aren't, so these numbers are only for information. The atoms then move, by 4.2 amu^½ Å in mass-weighted distance, and give 0.66 eV to phonons, so the emission peaks at 2.09 eV. Of that relaxation, 0.31 eV is the correction for the cell's size, mostly for the ions' polarisation beyond it. The motion and its forces are only those within the cell. By the forces that set off that motion, the phonons' mean energy is 49 meV, and so the Huang–Rhys factor is 13. That makes the band 0.42 eV wide at half its height in the cold, and 0.49 eV at 300 K. The two states' parabolas cross 1.7 eV up, which is the classical barrier to capture without light. Any error in HSE06's gap passes into these energies.", "At a charge of +3 and +2 at least one starting structure didn't settle, or rearranged the whole cell, and is left out. Where Eu has a partly filled d or f shell, its levels are less sure, since r²SCAN misplaces such a shell. Spin–orbit coupling is left out, though it is strong in the f shell of Eu.", "These further numbers aren't settled. A state at a charge of +3 isn't counted, since the whole cell rearranged. A state at a charge of +2 isn't counted, since the whole cell rearranged, and some of the charge is in a band. If they are counted, then by r²SCAN's own states, at +3, +2, +1, 0, −1, −2 and −3, (+3/−1) lies 1.04 eV above the valence-band top, and the uncounted state at a charge of +2 misses being stable by 0.76 eV. A carrier in a wide orbital is counted from its band edge there, and moves with it from r²SCAN to HSE06. The energy of so spread a hole depends on the cell. At its one k-point, the perfect crystal's highest filled level lies 0.01 eV below the valence-band top.", "The remaining notes are on the crystal's structure and ground state.", "The crystal's structure is within 0.1 Å of space group Ima2.", "The crystal's relaxation began in space group P1 with 12 atoms in the primitive cell, and ended within 0.03 Å of the higher symmetry of space group Cc."]}, "run_times": {"this_property": ["Our DFT code, r²SCAN single point (12 atoms, 45 k-points): 9 s on 4 vCPUs (AMD EPYC).", "Our DFT code, r²SCAN single point (12 atoms, 210 k-points): 10 s on 16 vCPUs (AMD EPYC).", "Our DFT code, HSE06 single point with band energies (12 atoms, 45 k-points, bands at 6 k-points): 77 s on 16 vCPUs (AMD EPYC).", "Our DFT code, r²SCAN single point with band energies (12 atoms, 112 k-points, bands at 4 k-points): 23 s on 4 vCPUs (AMD EPYC).", "Our DFT code, r²SCAN DFPT Γ-point phonons, permittivity and Born charges with their ground state (12 atoms, 45 k-points, 256-point k-mesh for the density and further k-points of its own for the field's response): 62 s on 16 vCPUs (AMD EPYC).", "Our DFT code, r²SCAN DFPT Γ-point phonons with their ground state (12 atoms, 200 k-points): 77 s on 16 vCPUs (AMD EPYC).", "pydefect, finite-size charge corrections, 30 runs: 2 to 4 s each on 4 vCPUs, summing to 82 s.", "Its runs, timed or not, include those on the perfect crystal, and any on an element, but not those behind its hull of competing phases."]}}